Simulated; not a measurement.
{"material": "amorphous SiO₂/largely crystalline HfO₂ with an oxide layer of 75% Ca and 25% Ti", "family": "dipole layers between amorphous silica and largely crystalline hafnia", "design": {"dopant": "Ti", "codopant": "Ca", "share": 75}, "added_cations_1e14_per_cm2": {"Ca": 5.44, "Ti": 1.81}, "method": "Learned potentials made this structure. NEP89 quenched the two films, and PET-MAD relaxed them, and then, with every mass set to 25 u, melted the middle of the stack at 5000 K, held it at 3200 K for 4.5 ps, cooled it to 1400 K in 9 ps and then to 100 K, and relaxed it. r²SCAN at 500 eV (PAW, Γ point, dipole correction) then relaxed it for up to 12 steps, towards 0.12 eV/Å. Atoms tagged 0 stayed where the potentials put them, and those tagged 2 moved as one body. The undoped stacks' and crystalline oxides' values were calculated beforehand in the DFT code, with the same PAW files. A threshold shift is the vacuum step of a blank, which is the same stack with a layer of HfO₂, less this stack's.", "check_against_measurements": "This method missed its check: for six elements, differences between mean shifts were 0.32 V off, where 0.25 was allowed and predicting no change gives 0.44. That supports a large change's direction, and not its size. The other quantities are unchecked. No measured shift was compared for Ca. Measured with Ti alone, in other stacks: about +0.25 V for 1 nm of its oxide (Maeng et al., Applied Physics Letters 96, 082905, 2010).", "limits": "There is no silicon channel, gate metal or fixed charge, and the layer was put at the interface by hand. The potentials have no explicit long-range electrostatics. PET-MAD's energies favour large dipoles more than r²SCAN's do, so it probably exaggerates differences between layers. The slab's free faces can set its gap. The melt's height is fixed by an assumed volume for each oxide, which the added thickness mostly repeats.", "note": "This is one small glass. Its step scatters from glass to glass by 0.6 to 1.2 V, depending on the layer, so only the mean of many is a prediction. A state's shares are as the DFT code divides it among the atoms, and another division would give other shares.", "zero_of_the_shifts": "The blank only adds HfO₂ to HfO₂, which should shift nothing, yet its vacuum step lies 0.26 ± 0.05 V from that of the stack with no layer, for an unknown cause. So the zero of these shifts is unsure by about that much, and those from the blank were mostly more negative than the measured ones.", "threshold_shift_of_all_cells_V": {"mean": -0.563, "standard_error": 0.072, "cells": 128, "mean_from_the_stack_with_no_layer": -0.298}, "r2SCAN": {"vacuum_step_hafnia_less_silica_eV": -1.369, "slab_gap_eV": 3.415, "highest_filled_state_shares": {"Si": 0.02, "O": 0.95, "Hf": 0.02, "Ti": 0.0, "Ca": 0.01}, "lowest_empty_state_shares": {"Si": 0.02, "O": 0.25, "Hf": 0.07, "Ti": 0.66, "Ca": 0.01}, "threshold_shift_V": -0.714, "largest_force_left_eV_per_angstrom": 0.475, "dopants": {"Ca": {"effective_coordination_number": 4.82, "oxygen_bond_angstrom": 2.35, "share_of_its_oxygens_on_Si": 0.77, "share_of_its_oxygens_on_Hf": 0.36}, "Ti": {"effective_coordination_number": 4.1, "oxygen_bond_angstrom": 1.835, "share_of_its_oxygens_on_Si": 0.44, "share_of_its_oxygens_on_Hf": 0.56}}, "Si_O_Si_bridges": 40, "oxygens_on_one_Si": 17, "O_O_bonds": 0}, "structure_from_the_learned_potentials": {"cell_angstrom": [10.5, 10.5, 29.0], "elements": "Si Si Si O O Si O Si O O O O O Si O Si O Si O O O Si O O Si O O O O O Si Si Si O Si Si O Si O O O O Si O Si O O O O O Si Si O O O Si Si O O O Si O O Si O O O O O O O O Hf O O O Hf O O O O O O O O O O O Hf Hf O O O O Hf O Hf Hf Hf Hf Hf O O O O Hf O Hf O Hf Hf O O O O Hf O O Hf O Hf Hf Hf O O Hf Hf O Hf Hf O O O O Hf O O O O O O O O O Ti O Ca O O Ca O Ca Ti O Ca O O O Ca O Ca O", "tags": "100000100111101010100010000011111100110000011010001111111110111101101000122212212212222111111221112121211212122211211122211221112212212111221221111111111111111111", "positions_angstrom": [[7.903, 7.552, 13.929], [4.351, 6.326, 8.987], [2.448, 8.462, 8.138], [2.838, 4.144, 6.298], [7.627, 9.33, 5.44], [5.653, 1.527, 7.888], [5.19, 0.743, 9.273], [7.677, 0.293, 6.135], [6.146, 0.677, 6.568], [9.202, 4.996, 12.495], [8.297, 6.225, 14.797], [3.935, 6.283, 10.537], [6.792, 8.38, 14.686], [7.079, 5.138, 6.241], [8.171, 9.154, 11.145], [1.261, 4.443, 6.548], [1.574, 2.59, 9.791], [0.442, 7.311, 6.489], [4.347, 9.143, 10.999], [1.574, 8.473, 6.755], [0.241, 3.421, 5.747], [9.214, 2.897, 6.063], [7.363, 3.694, 11.188], [8.537, 1.519, 5.404], [8.112, 7.9, 6.07], [5.745, 7.101, 8.829], [7.882, 7.853, 7.691], [10.353, 6.924, 7.94], [9.767, 3.862, 10.08], [10.436, 0.003, 11.561], [10.475, 7.811, 9.324], [9.263, 10.118, 10.463], [8.586, 7.544, 11.488], [1.518, 5.011, 10.806], [7.291, 6.694, 8.68], [4.309, 4.074, 6.977], [7.358, 3.137, 17.888], [2.421, 8.069, 14.56], [3.362, 9.729, 8.486], [4.557, 2.524, 7.289], [8.149, 4.062, 5.679], [8.451, 0.153, 7.553], [8.473, 1.536, 8.421], [9.863, 9.312, 9.198], [4.044, 10.223, 9.882], [7.405, 5.312, 7.832], [1.556, 8.236, 9.481], [3.285, 7.091, 8.052], [7.002, 2.208, 8.491], [9.685, 7.836, 5.636], [5.922, 2.633, 14.975], [8.939, 3.788, 11.474], [8.039, 6.723, 10.088], [9.305, 7.886, 13.126], [9.37, 2.382, 12.27], [0.022, 1.342, 12.569], [2.468, 2.185, 11.06], [8.75, 1.056, 9.937], [1.502, 1.941, 12.336], [4.376, 4.826, 8.411], [1.349, 0.394, 14.922], [7.225, 7.073, 12.449], [3.662, 3.209, 11.439], [0.834, 4.056, 9.727], [0.984, 4.418, 8.168], [3.015, 0.692, 10.71], [4.721, 2.996, 18.14], [9.368, 2.627, 7.661], [9.937, 4.599, 16.208], [7.318, 6.586, 5.506], [1.026, 5.926, 5.91], [5.529, 4.662, 6.051], [3.546, 9.987, 19.417], [3.875, 6.393, 21.773], [6.362, 1.147, 23.533], [3.875, 9.893, 21.775], [6.02, 4.65, 18.451], [6.404, 6.394, 21.576], [1.157, 6.389, 21.597], [9.961, 4.665, 19.744], [6.361, 4.645, 23.53], [3.563, 1.14, 23.593], [7.36, 5.898, 17.482], [8.802, 8.141, 23.596], [1.117, 4.64, 23.553], [6.362, 8.15, 23.526], [9.131, 2.886, 21.781], [7.098, 3.806, 15.242], [5.914, 1.342, 17.991], [0.641, 8.219, 17.482], [9.856, 6.642, 17.837], [1.209, 7.642, 15.587], [4.536, 3.441, 15.318], [6.404, 9.9, 21.572], [2.414, 6.39, 23.176], [7.501, 0.947, 19.158], [3.386, 6.301, 19.415], [0.538, 0.819, 18.251], [10.249, 1.138, 22.076], [8.717, 2.916, 19.404], [7.655, 9.892, 23.161], [10.274, 2.703, 18.069], [1.158, 9.892, 21.595], [10.191, 7.398, 10.873], [0.937, 10.385, 16.395], [2.413, 2.889, 23.176], [4.72, 6.208, 17.975], [10.246, 4.638, 22.079], [7.498, 4.746, 19.816], [7.655, 6.391, 23.163], [2.414, 9.891, 23.177], [9.131, 9.889, 21.779], [2.302, 1.357, 19.043], [2.204, 4.474, 19.361], [6.406, 2.89, 21.573], [3.379, 2.921, 19.657], [9.816, 8.096, 20.057], [9.907, 1.059, 19.977], [7.654, 2.888, 23.162], [3.562, 8.14, 23.592], [4.993, 4.643, 22.057], [0.654, 4.853, 17.958], [8.565, 6.524, 19.412], [1.159, 2.885, 21.594], [3.877, 2.892, 21.777], [8.495, 9.708, 19.657], [3.165, 5.186, 12.096], [3.922, 8.062, 15.07], [4.992, 8.144, 22.055], [4.994, 1.143, 22.056], [4.1, 8.136, 19.955], [1.118, 8.142, 23.553], [8.801, 4.638, 23.594], [9.67, 9.727, 18.027], [10.247, 8.141, 22.078], [4.792, 5.644, 13.037], [4.694, 1.172, 19.974], [2.293, 1.68, 15.068], [1.118, 1.142, 23.553], [8.804, 1.137, 23.595], [4.661, 4.67, 20.027], [9.132, 6.39, 21.784], [3.561, 4.642, 23.591], [4.845, 10.066, 17.911], [8.215, 4.956, 16.131], [6.114, 1.417, 16.03], [5.054, 7.848, 12.859], [7.391, 8.151, 19.147], [1.821, 6.698, 18.214], [0.164, 5.863, 13.93], [2.034, 9.646, 14.06], [5.844, 2.197, 11.278], [2.732, 3.471, 15.186], [1.792, 9.414, 18.628], [5.533, 8.067, 16.663], [0.001, 0.786, 14.079], [2.042, 4.13, 16.683], [6.026, 2.35, 13.416], [1.83, 8.969, 11.708], [2.108, 4.484, 13.789], [6.817, 4.78, 13.1], [2.281, 7.247, 13.118]]}, "structure_after_r2SCAN": {"cell_angstrom": [10.5, 10.5, 29.0], "elements": "Si Si Si O O Si O Si O O O O O Si O Si O Si O O O Si O O Si O O O O O Si Si Si O Si Si O Si O O O O Si O Si O O O O O Si Si O O O Si Si O O O Si O O Si O O O O O O O O Hf O O O Hf O O O O O O O O O O O Hf Hf O O O O Hf O Hf Hf Hf Hf Hf O O O O Hf O Hf O Hf Hf O O O O Hf O O Hf O Hf Hf Hf O O Hf Hf O Hf Hf O O O O Hf O O O O O O O O O Ti O Ca O O Ca O Ca Ti O Ca O O O Ca O Ca O", "tags": "100000100111101010100010000011111100110000011010001111111110111101101000122212212212222111111221112121211212122211211122211221112212212111221221111111111111111111", "positions_angstrom": [[8.159, 7.333, 13.953], [4.351, 6.326, 8.987], [2.448, 8.462, 8.138], [2.838, 4.144, 6.298], [7.627, 9.33, 5.44], [5.653, 1.527, 7.888], [5.206, 0.709, 9.252], [7.677, 0.293, 6.135], [6.146, 0.677, 6.568], [9.4, 4.734, 12.47], [8.679, 5.998, 14.759], [3.942, 6.291, 10.539], [7.004, 8.021, 14.781], [7.079, 5.138, 6.241], [8.23, 9.112, 11.205], [1.261, 4.443, 6.548], [1.965, 2.564, 9.55], [0.442, 7.311, 6.489], [4.508, 9.036, 10.933], [1.574, 8.473, 6.755], [0.241, 3.421, 5.747], [9.214, 2.897, 6.063], [7.525, 3.617, 11.073], [8.537, 1.519, 5.404], [8.112, 7.9, 6.07], [5.745, 7.101, 8.829], [7.882, 7.853, 7.691], [10.353, 6.924, 7.94], [10.016, 3.497, 10.121], [10.558, -0.082, 11.424], [10.467, 7.793, 9.3], [9.277, 10.074, 10.444], [8.677, 7.501, 11.491], [1.647, 4.852, 10.828], [7.291, 6.694, 8.68], [4.309, 4.074, 6.977], [7.496, 2.238, 17.721], [2.524, 7.663, 14.528], [3.362, 9.729, 8.486], [4.557, 2.524, 7.289], [8.149, 4.062, 5.679], [8.451, 0.153, 7.553], [8.473, 1.536, 8.421], [9.797, 9.252, 9.16], [4.095, 10.146, 9.891], [7.405, 5.312, 7.832], [1.539, 8.24, 9.458], [3.285, 7.091, 8.052], [7.002, 2.208, 8.491], [9.685, 7.836, 5.636], [6.303, 2.325, 14.846], [9.083, 3.55, 11.448], [8.078, 6.744, 10.069], [9.465, 7.824, 13.098], [9.328, 2.12, 12.298], [0.151, 1.245, 12.437], [2.638, 2.117, 10.95], [8.693, 0.993, 9.936], [1.454, 2.108, 12.058], [4.376, 4.826, 8.411], [1.801, 0.188, 14.613], [7.429, 6.887, 12.48], [3.866, 3.08, 11.388], [1.023, 3.912, 9.693], [0.984, 4.418, 8.168], [3.09, 0.57, 10.785], [4.882, 2.127, 17.814], [9.368, 2.627, 7.661], [10.354, 3.984, 15.793], [7.318, 6.586, 5.506], [1.026, 5.926, 5.91], [5.529, 4.662, 6.051], [3.796, 9.184, 19.096], [4.184, 5.561, 21.449], [6.672, 0.315, 23.208], [4.184, 9.061, 21.451], [6.188, 3.812, 18.058], [6.714, 5.562, 21.251], [1.467, 5.557, 21.272], [10.175, 3.846, 19.543], [6.671, 3.813, 23.205], [3.872, 0.308, 23.269], [7.489, 5.221, 17.342], [9.111, 7.309, 23.271], [1.426, 3.808, 23.228], [6.671, 7.318, 23.201], [9.441, 2.054, 21.457], [7.522, 3.443, 15.202], [6.148, 0.544, 17.616], [0.709, 7.296, 17.563], [9.905, 5.611, 17.545], [1.34, 7.226, 15.583], [5.01, 3.225, 15.356], [6.713, 9.068, 21.247], [2.723, 5.559, 22.852], [7.714, 0.03, 18.797], [3.585, 5.433, 19.169], [0.814, 0.077, 17.98], [10.559, 0.306, 21.752], [8.883, 2.089, 19.174], [7.964, 9.06, 22.836], [10.442, 1.98, 17.842], [1.468, 9.06, 21.271], [10.255, 7.329, 10.847], [1.482, 10.509, 16.159], [2.723, 2.057, 22.851], [4.805, 5.337, 17.655], [10.556, 3.806, 21.754], [7.677, 3.886, 19.509], [7.964, 5.559, 22.838], [2.723, 9.059, 22.852], [9.44, 9.057, 21.455], [2.512, 0.49, 18.965], [2.441, 3.604, 19.123], [6.716, 2.058, 21.249], [3.635, 2.067, 19.378], [10.223, 7.25, 19.615], [10.091, 0.264, 19.702], [7.964, 2.056, 22.838], [3.871, 7.309, 23.268], [5.302, 3.811, 21.732], [0.868, 3.91, 17.722], [8.693, 5.637, 19.214], [1.468, 2.053, 21.269], [4.187, 2.06, 21.453], [8.777, 8.938, 19.353], [3.358, 5.034, 12.068], [4.046, 7.605, 14.957], [5.301, 7.312, 21.73], [5.304, 0.311, 21.732], [4.314, 7.31, 19.626], [1.427, 7.31, 23.229], [9.11, 3.806, 23.269], [9.948, 8.998, 17.664], [10.557, 7.309, 21.754], [5.022, 5.51, 12.921], [4.99, 0.337, 19.66], [2.972, 1.269, 14.378], [1.428, 0.31, 23.229], [9.114, 0.305, 23.27], [4.939, 3.83, 19.706], [9.441, 5.558, 21.459], [3.87, 3.81, 23.267], [5.048, 9.286, 17.566], [8.693, 4.645, 15.975], [6.37, 0.936, 15.677], [5.254, 7.727, 12.789], [7.66, 7.355, 19.037], [1.94, 5.793, 18.064], [0.463, 5.376, 13.856], [2.196, 9.216, 13.941], [6.052, 2.07, 11.135], [3.196, 3.005, 15.003], [2.041, 8.643, 18.226], [5.633, 7.278, 16.512], [0.408, 0.636, 13.9], [2.308, 3.148, 16.522], [6.278, 2.255, 13.259], [1.758, 8.581, 11.716], [2.507, 4.184, 13.814], [7.008, 4.578, 13.06], [2.299, 6.833, 13.092]]}, "run_times": ["melt and quench of 2 cells with the learned potential PET-MAD, 64 runs (162 atoms): 3,599 to 6,695 s each on 4 vCPUs (AMD EPYC, Intel Xeon).", "r²SCAN relaxation, 128 runs (162 atoms): 122 to 796 s each on 16 vCPUs (AMD EPYC, Intel Xeon).", "HSE06 single point, 4 runs (162 atoms): 448 to 781 s each on 16 vCPUs (AMD EPYC, Intel Xeon)."]}